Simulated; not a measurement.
{"formula": "Cs3AuPb4", "space_group": "Pmmn", "property": "relaxed structure and formation energy", "method": {"name": "r²SCAN", "program": "our DFT code", "known_error": "On alloys and other crystals with few anions or none in our tests, it missed measured formation enthalpies by 0.05 eV per atom and volumes by 1.5% on average. Its competing phases and elements may have used any of our builds. Put on one zero, their energies agreed within 0.13 meV per atom in nine of ten, but about one magnetic run in fifty ended in another state."}, "notes": ["A learned potential took the relaxation's first steps, and DFT finished it. No distortion of lower symmetry was looked for, except any that an order of spins or orbitals brings, so the crystal may be unstable against one.", "The values with spin–orbit coupling rest on a further run, with no atom moved. All the others leave it out. In our tests on six compounds, our DFT code and VASP differed by 0.01 eV per atom on average in the coupling's effect on the formation energy.", "The hull is built from a list of measured and predicted phases of these elements, in the same method. Most of those were relaxed by a learned potential and then loosely by DFT, which in a few left the potential's cell as it was.", "In our tests the cohesive energies of 22 transition metals missed by 0.4 eV per atom on average, and a compound carries its elements' errors in proportion.", "Without spin–orbit coupling, which lowers free atoms of Tl, Pb, Bi and Po, the cohesive energy is too high.", "A label such as Cs1 counts that element's sites, in the structure's order.", "The formation energy is relative to bcc Cs, fcc Au and fcc Pb.", "Our list of phases has no other structure of this formula, so none was compared.", "The relaxed crystal is itself among the listed phases, one from the Materials Project.", "In an intermetallic compound, boride, carbide or silicide of a transition metal, the gap in r²SCAN can be too wide as well as too narrow."], "structure": {"origin_choice": 2, "cell": {"a": 7.477, "b": 14.1, "c": 6.934}, "sites": [["Cs", "2a", 0.25, 0.25, 0.0479], ["Cs", "4e", 0.25, 0.0021, 0.6743], ["Au", "2b", 0.25, 0.75, 0.8158], ["Pb", "4e", 0.25, 0.6357, 0.1676], ["Pb", "4f", 0.5318, 0.25, 0.5345]], "relaxed_in": "r²SCAN", "before_relaxation": {"source": "a calculated one from the Materials Project", "space_group": "Pmmn", "origin_choice": 2, "cell": {"a": 7.528, "b": 14.055, "c": 6.935}, "sites": [["Cs", "2a", 0.25, 0.25, 0.0611], ["Cs", "4e", 0.25, 0.0031, 0.6665], ["Au", "2b", 0.25, 0.75, 0.8024], ["Pb", "4e", 0.25, 0.6351, 0.1548], ["Pb", "4f", 0.5334, 0.25, 0.548]]}}, "values": {"formation_energy_eV_per_atom": -0.399, "energy_above_hull_meV_per_atom": 0, "cohesive_energy_eV_per_atom": 2.49, "band_gap_eV": 0.72, "gap_is_direct": false, "least_direct_gap_eV": 1.01, "density_g_per_cm3": 6.47, "volume_Å3_per_atom": 45.69, "magnetic_order": "none", "formation_energy_with_spin_orbit_eV_per_atom": -0.413, "band_gap_with_spin_orbit_eV": 0.73, "least_direct_gap_with_spin_orbit_eV": 0.76, "dimensions_of_bonding": 3, "is_polar": false, "nearest_neighbours_Å": {"Au–Pb": 2.92, "Cs–Au": 3.69}, "neighbours": {"Cs1": "2 Au at 3.86 Å, 8 Pb (2 at 3.98, 2 at 4.14 and 4 at 4.34 Å) and 2 Cs at 4.35 Å", "Cs2": "1 Au at 3.69 Å, 8 Pb at 3.93 to 4.33 Å and 3 Cs (1 at 4.35 and 2 at 4.45 Å)", "Au": "4 Pb (2 at 2.92 and 2 at 2.93 Å) and 4 Cs (2 at 3.69 and 2 at 3.86 Å)", "Pb1": "1 Au at 2.92 Å, 3 Pb (2 at 3.09 and 1 at 3.22 Å) and 6 Cs at 3.93 to 4.34 Å", "Pb2": "1 Au at 2.93 Å, 3 Pb (2 at 3.09 and 1 at 3.26 Å) and 6 Cs at 3.98 to 4.19 Å"}, "lowest_mixture_of_other_formulas": [{"formula": "Cs4Pb9", "space_group": "P2_1/c", "share_of_atoms": 0.418, "formation_energy_eV_per_atom": -0.332, "structure_is_from": "the Materials Project"}, {"formula": "CsPb", "space_group": "I4_1/acd", "share_of_atoms": 0.35, "formation_energy_eV_per_atom": -0.406, "structure_is_by_analogy": true}, {"formula": "Cs4Au7Pb2", "space_group": "R-3m", "share_of_atoms": 0.232, "formation_energy_eV_per_atom": -0.363, "structure_is_by_analogy": true}], "energy_above_that_mixture_meV_per_atom": -34}, "notes_on_the_results": {"notes": ["No moments survive from a start with parallel spins.", "The band gap is indirect, from the zone-boundary point k = (0.5, 0.5, 0.5) to the zone-boundary point k = (0.5, 0.5, 0). The least direct gap lies at the zone-boundary point k = (0.5, 0.5, 0). Here k is in the reciprocal axes of the conventional cell.", "Spin–orbit coupling changes the gap by at most a third, and on average narrows the direct gaps by under a third of the least one, so the bands are taken not to be inverted by it."]}, "run_times": {"relaxation_and_ground_state": ["Our DFT code, r²SCAN single point, 3 runs (16 atoms): from 19 s (18 k-points) to 70 s (18 k-points, spin-polarised) on 4 vCPUs (Intel Xeon), summing to 2.3 min.", "Our DFT code, r²SCAN relaxation, 2 runs (16 atoms): 20 s (60 k-points, 4 steps) and 44 s (24 k-points, 6 steps) on 16 vCPUs (Intel Xeon).", "Our DFT code, r²SCAN single point with band energies, 2 runs (16 atoms, 36 k-points): 22 s (bands at 32 k-points) and 52 s (bands at 74 k-points) on 16 vCPUs (Intel Xeon).", "Our DFT code, r²SCAN single point with band energies (16 atoms, 36 k-points, bands at 7 k-points): 28 s on 4 vCPUs (Intel Xeon).", "Our DFT code, r²SCAN+SOC single point with band energies, 2 runs (16 atoms, 18 k-points): 34 s (bands at 12 k-points) and 49 s (with a search for the band edges over many further k-points) on 16 vCPUs (Intel Xeon).", "Together these used 70 vCPU-minutes."]}}